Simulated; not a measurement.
{"formula": "LaCoNiAs2", "space_group": "P4/nmm", "property": "Bader charges", "method": {"name": "r²SCAN, with Bader's analysis of the density", "program": "our DFT code", "known_error": "In our tests on over 100 crystals, our DFT code's and VASP's mean charges of an element differed by 0.01 e in the median, and by about 0.3 e at most, in perchlorates, where our DFT code's match a calculation with all the electrons."}, "notes": ["Sites are numbered by element in the order of the structure's list, and are given only where an element's atoms differ by 0.05 e or more.", "A Bader charge is not an oxidation state: in a salt it's usually smaller, and in an alloy it also counts how the atoms share the space.", "Our own script averages the atoms' charges, and gives any maximum of the density on a bond between two like atoms of a non-metal or metalloid to those atoms.", "Electrons between the atoms, as in an electride, count as an atom's unless the density has a maximum there.", "The remaining notes are on the crystal's structure and ground state.", "r²SCAN puts the magnetic metals Cr, Fe and Co too low in energy beside many of their compounds, so one that has been made can seem unstable, most of all where that element is among its competing phases.", "r²SCAN can give a metal moments that are too large, or that the real one lacks, and can choose the wrong order."], "caution": "The crystal's structure or ground state is in some doubt; see the notes after the results.", "values": {"mean_charges_e": {"La": 1.55, "Co": -0.03, "Ni": -0.17, "As": -0.67}, "charges_of_unlike_sites_e": {"As1": -0.48, "As2": -0.86}, "mean_basin_volumes_Å3": {"La": 20.2, "Co": 13.3, "Ni": 13.1, "As": 19.1}}, "structure": {"origin_choice": 2, "cell": {"a": 4.23, "c": 9.474}, "sites": [["La", "2c", 0.25, 0.25, 0.2466], ["Co", "2a", 0.75, 0.25, 0], ["Ni", "2c", 0.25, 0.25, 0.6153], ["As", "2b", 0.75, 0.25, 0.5], ["As", "2c", 0.25, 0.25, 0.8747]], "relaxed_in": "r²SCAN", "starting_structure": "a calculated one from the Open Quantum Materials Database"}, "ground_state": {"method": "r²SCAN", "program": "our DFT code", "energy_above_hull_meV_per_atom": 44, "magnetic_order": "ferromagnetic", "kind_of_order_is_decided_in_this_method": false}, "notes_on_the_results": {"notes": ["The remaining notes are on the crystal's structure and ground state.", "The magnetic order is undecided, since the lowest states are too close to rank with confidence."]}, "run_times": {"this_property": ["Our DFT code, r²SCAN single point with Bader charges (10 atoms, 576 k-points, spin-polarised): 31 s on 16 vCPUs (AMD EPYC)."]}}